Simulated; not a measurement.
{"formula": "ZrS3", "space_group": "P2_1/m", "property": "dielectric response", "method": {"name": "r²SCAN perturbation theory for the field, and r²SCAN+rVV10 finite displacements for the vibrations, at 0 K", "program": "dft", "known_error": "In our tests against measurements, in r²SCAN, electronic permittivities over 5, in transition metals' compounds, were typically 16% too high (12 crystals), and static ones under 20 in those compounds were 13% off (10, mostly measured at room temperature)."}, "notes": ["In our tests on crystals that have gaps under 1.5 eV and no Pb or Bi, the electronic permittivity was up to 40% off.", "The indices and the reflectance, at normal incidence, hold well below the gap and above the vibrations, and the polarisability is by Clausius and Mossotti's relation. A single permittivity is a mean over directions, and the single index and the reflectance follow from the mean electronic permittivity. The principal indices are listed lowest first, and the birefringence is their spread.", "Tensors have x along a and y in the plane of a and b, and a Born tensor is that of the atom at its site's listed position, with a row for each direction of the field. An element's sites are numbered in the structure's order.", "The listed frequencies are harmonic, at Γ and transverse, with each degenerate set given once. Stability away from Γ wasn't calculated.", "The remaining notes are on the crystal's structure and ground state.", "The gap in r²SCAN+rVV10 is typically 20 to 30% too narrow, by our tests."], "structure": {"cell": {"a": 5.147, "b": 3.637, "c": 9.014, "beta": 97.38}, "sites": [["Zr", "2e", 0.2153, 0.25, 0.3453], ["S", "2e", 0.0274, 0.25, 0.8284], ["S", "2e", 0.626, 0.25, 0.8316], ["S", "2e", 0.7375, 0.25, 0.4456]], "relaxed_in": "r²SCAN+rVV10", "starting_structure": "a calculated one from the Materials Project"}, "values": {"static_permittivity": 10.2, "electronic_permittivity": 6.98, "ionic_permittivity": 3.19, "refractive_index": 2.64, "principal_refractive_indices": [2.32, 2.688, 2.885], "birefringence": 0.565, "reflectance_below_the_gap": 0.203, "electronic_polarisability_Å3_per_formula_unit": 13.3, "static_permittivity_tensor": [[9.18, 0, 0.03], [0, 15.4, 0], [0.03, 0, 5.95]], "electronic_permittivity_tensor": [[7.23, 0, 0.01], [0, 8.32, 0], [0.01, 0, 5.38]], "born_charges_e": [{"site": "Zr", "mean": 3.55, "tensor": [[2.83, 0, 0.02], [0, 5.68, 0], [0.03, 0, 2.14]]}, {"site": "S1", "mean": -0.84, "tensor": [[-0.39, 0, -0.08], [0, -1.63, 0], [-0.6, 0, -0.51]]}, {"site": "S2", "mean": -0.79, "tensor": [[-0.21, 0, 0.07], [0, -1.65, 0], [0.58, 0, -0.51]]}, {"site": "S3", "mean": -1.91, "tensor": [[-2.23, 0, -0.01], [0, -2.4, 0], [-0.01, 0, -1.12]]}], "infrared_active_frequencies_cm-1": [99, 137, 218, 236, 242, 276, 298, 349, 533], "permittivity_that_each_adds": [0.02, 0.01, 0.0, 0.22, 2.34, 0.05, 0.41, 0.12, 0.02], "other_optical_frequencies_cm-1": [83, 97, 120, 142, 150, 233, 238, 273, 284, 318, 323, 537], "highest_polar_longitudinal_frequency_cm-1": 537}, "measured": ["Measured: highest zone-centre phonon 530 cm⁻¹ (ZrSe3 type, Ag mode, S-S pair stretch, Raman).", "Measured: highest zone-centre phonon 527 cm⁻¹ (monoclinic ZrS3 type, Raman spectroscopy).", "Measured: highest zone-centre phonon 529 cm⁻¹ (298 K, Ag mode, Raman)."], "ground_state": {"method": "r²SCAN+rVV10", "program": "dft", "energy_above_hull_meV_per_atom": 0, "magnetic_order": "none"}, "notes_on_the_results": {"notes": ["Light that passes straight through the layers has indices of 2.688 and 2.885, which differ by 0.197.", "Of the 3.19 that the ions add to the mean permittivity, 2.34 comes from the vibration at 242 cm⁻¹ (kinetic energy 50% Zr and 50% S) and 0.41 from that at 298 cm⁻¹ (59% S and 41% Zr). The lowest vibration that adds 0.1 or more is at 236 cm⁻¹ (100% S), and adds 0.22. The polar vibrations' mean frequency, weighted by what each adds and taken over inverse squares, is 251 cm⁻¹. That leaves out those under 236 cm⁻¹, which together add only 0.03.", "The lowest optical vibration's kinetic energy is 74% S and 26% Zr, and the highest one's 99% S.", "The structure's symmetry forbids piezoelectricity."]}, "run_times": {"this_property": ["r²SCAN+rVV10 finite-difference Γ-point phonons with their ground state (8 atoms, 96 k-points): 3.0 min on 16 vCPUs (AMD EPYC).", "r²SCAN DFPT permittivity and Born charges with their ground state (8 atoms, 96 k-points, 640-point k-mesh for the field's response in a reduced basis): 3.6 min on 16 vCPUs (Intel Xeon).", "Together these used 1.8 vCPU-hours."]}}